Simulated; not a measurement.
{"formula": "Bi2Ge3O9", "space_group": "P6_3/m", "property": "relaxed structure and ground state", "method": {"name": "LAK", "program": "VASP 6.6.1", "in_general": "The crystal is relaxed with density functional theory in VASP, a plane-wave PAW code, using LAK, a meta-GGA functional, with spin. DFT starts from a learned potential's guess (PET-MAD or PET-OMat) where that lies near the starting structure, and from the starting structure too where the guess goes far. A few collinear magnetic orders are tried wherever a moment survives, and the relaxation keeps the starting symmetry unless such an order lowers it. All this is at 0 K, for perfectly ordered crystals, without zero-point energy, spin–orbit coupling, a Hubbard U or long-range dispersion forces. VASP gives the energies, forces and stresses, and our own optimiser moves the atoms and the cell, with the stress corrected for the finite cutoff.", "caveats": ["Spin–orbit coupling, which is left out, may narrow this gap. In our tests on 266 insulators with bismuth, pooled over methods from PBE and r²SCAN to hybrids and G₀W₀, it took 0.45 eV off the gap in the median, and up to 1.7."]}, "values": {"volume_Å3_per_atom": 15.54, "density_g_per_cm3": 5.95, "formation_energy_eV_per_atom": -1.685, "band_gap_eV": 3.64, "least_direct_gap_eV": 3.64, "magnetic_order": "none"}, "structure": {"cell": {"a": 7.066, "c": 10.064}, "sites": [["Bi", "4f", "1/3", "2/3", 0.0235], ["Ge", "6h", 0.2902, 0.0712, 0.25], ["O", "6h", 0.0636, 0.7985, 0.25], ["O", "12i", 0.0762, 0.6487, 0.6044]], "relaxed_in": "LAK", "starting_structure": "a measured one from the Crystallography Open Database", "before_relaxation": {"space_group": "P6_3/m", "cell": {"a": 7.006, "c": 9.786}, "sites": [["Bi", "4f", "1/3", "2/3", 0.0264], ["Ge", "6h", 0.2917, 0.0778, 0.25], ["O", "6h", 0.07, 0.803, 0.25], ["O", "12i", 0.082, 0.651, 0.605]]}}, "measured": ["Measured at an unlisted temperature: a = 7.006 Å and c = 9.786 Å (Zeitschrift für Kristallographie, 1979; COD 9008278). The relaxed volume is 4.6% larger. In the measured cell, the relaxed fractional coordinates put every atom within 0.05 Å of its measured place."], "notes_on_the_results": {"notes": ["Relaxed Bi₂Ge₃O₉: space group P6_3/m, 28 atoms in the primitive cell, 15.54 Å³ per atom, 5.95 g/cm³", "Neighbours: Bi has 6 O (3 at 2.18 and 3 at 2.75 Å) [BiO₃ trigonal pyramid]. Ge has 4 O (2 at 1.75, 1 at 1.77 and 1 at 1.79 Å) [GeO₄ tetrahedron, angles 102 to 114°]. O1 has 2 Ge at 1.77 and 1.79 Å (129° apart). O2 has 1 Ge at 1.75 Å and 2 Bi at 2.18 and 2.75 Å. The shortest Ge–Ge distance is 3.21 Å and Bi–Ge 3.63 Å.", "The strongest bonds, judged by their lengths, form layers, and the shortest contact between those is Bi–O at 2.75 Å. The longer bonds between the layers would make it count as three-dimensional if all were about 0.1 Å shorter, so calling it layered says little about how firmly the layers hold.", "Formation energy: −1.685 eV per atom, from rhombohedral Bi (space group R-3m), Ge (space group Fd-3m) and O₂ molecules.", "Magnetism: no moments survive from a start with parallel spins.", "Band gap (LAK): 3.64 eV, direct, at Γ. Spin–orbit coupling, which is left out, may narrow this gap. In our tests on 266 insulators with bismuth, pooled over methods from PBE and r²SCAN to hybrids and G₀W₀, it took 0.45 eV off the gap in the median, and up to 1.7."]}, "run_times": {"this_calculation": ["VASP, LAK single point (28 atoms, 18 k-points, spin-polarised, light settings): 13 min on 4 vCPUs (Intel Xeon).", "The learned potential PET-OMat, finite-difference Hessian to precondition DFT's relaxation, 2 runs (28 atoms): 8 to 9 s each on 4 vCPUs (Intel Xeon).", "VASP, LAK relaxation, 2 runs (28 atoms): 9.6 min (75 k-points, 3 steps) and 30 min (18 k-points, 9 steps) on 16 vCPUs.", "VASP, LAK single point with band energies (28 atoms, 48 k-points, bands at 27 k-points): 7.4 min on 16 vCPUs (AMD EPYC).", "Together these used 14 vCPU-hours."]}}